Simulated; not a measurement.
{"formula": "Ti4Ge2CO", "space_group": "P-3m1", "property": "plasma frequency and Fermi velocity", "method": {"name": "r²SCAN", "program": "The DFT code and BoltzTraP2 26.3.1", "known_error": "In our tests on 28 metals, its plasma frequencies missed the measured ones by 13% in the median and were mostly too high, most of all in the magnets Fe and FeSn, at 1.7 and 2.6 times the measured."}, "notes": ["BoltzTraP2 interpolated the bands from 589 irreducible k-points. The sums over the Fermi surface are at 300 K, without spin–orbit coupling. The plasma frequency is Drude's, unscreened. All electrons are taken to have one mean free path λ, which isn't calculated. Correlations that make electrons heavier are left out."], "values": {"plasma_frequency_eV": 3.87, "rms_fermi_velocity_1e5_m_per_s": 3.94, "resistivity_times_mean_free_path_1e-16_ohm_m2": 15.0, "lowest_plasma_frequency_eV": 2.75, "highest_plasma_frequency_eV": 4.33, "resistivity_times_mean_free_path_along_best_axis_1e-16_ohm_m2": 12.2, "resistivity_times_mean_free_path_along_worst_axis_1e-16_ohm_m2": 27.3}, "structure": {"cell": {"a": 3.02, "c": 13.139}, "sites": [["Ti", "2d", "1/3", "2/3", 0.0892], ["Ti", "2d", "1/3", "2/3", 0.4031], ["Ge", "2d", "1/3", "2/3", 0.7517], ["C", "1a", 0, 0, 0], ["O", "1b", 0, 0, 0.5]], "relaxed_in": "r²SCAN", "starting_structure": "a calculated one from the Open Quantum Materials Database"}, "ground_state": {"method": "r²SCAN", "program": "dft", "energy_above_hull_meV_per_atom": 135, "magnetic_order": "none"}, "notes_on_the_results": {"notes": ["The plasma frequency is 4.33 eV in the ab plane and 2.75 along c, with a root mean square of 3.87. On their own k-mesh, these sums have 0.48 states per eV and atom at the Fermi level.", "The resistivity times λ is 12.2 × 10⁻¹⁶ Ω m² in the ab plane and 27.3 along c, with a harmonic mean of 15.0."]}, "run_times": {"this_property": ["r²SCAN single point with band energies (8 atoms, 441 k-points, bands at 100 k-points): 15 s on 4 vCPUs (AMD EPYC).", "r²SCAN single point with band energies, 4 runs (8 atoms, 441 k-points): from 6 s (bands at 320 k-points) to 9 s (bands at 589 k-points) on 16 vCPUs (AMD EPYC), summing to 29 s.", "BoltzTraP2, band interpolation and Boltzmann transport, 3 runs (8 atoms, 7 bands): from 5 s (100 irreducible k-points) to 6 s (589 irreducible k-points) on 4 vCPUs (AMD EPYC), summing to 16 s.", "Together these used 9.8 vCPU-minutes."]}}